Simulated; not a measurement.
{"formula": "Cd5Te4Se", "space_group": "P3m1", "property": "effective masses", "method": {"name": "r²SCAN+rVV10 without spin–orbit coupling or phonons, as the bare bands' conductivity masses, averaged over each edge's carriers at 300 K", "program": "The DFT code and BoltzTraP2 26.3.1", "known_error": "In our tests against HSE06 with spin–orbit coupling, r²SCAN's mean masses were 8% off for the electrons of 12 semiconductors and 13% off for the holes of nine, which were mostly too light."}, "notes": ["A carrier's mass is the harmonic mean over directions.", "The distance to the next band is the least at one k-point, among the states within 0.1 eV of the edge.", "A density-of-states mass gives the effective density of states at 300 K, and can lie under the conductivity mass where a band isn't parabolic.", "Spin–orbit coupling on its heavy atoms can change the masses markedly.", "Spin–orbit coupling splits a degenerate valence top, and can make the holes' density-of-states mass lighter.", "Values are capped at 50 mₑ. A heavier mass is only rough, and the interpolation's noise can make it far too light.", "The remaining notes are on the crystal's structure and ground state.", "Without spin–orbit coupling, a narrow gap in r²SCAN+rVV10 of a compound of Sb, Te, Hg or Tl can be too wide as well as too narrow.", "With spin–orbit coupling a gap in r²SCAN+rVV10 is usually too narrow, so it needn't be nearer the real one than the gap without."], "caution": "The crystal's structure or ground state is in some doubt; see the notes after the results.", "values": {"electron_mass_mₑ": 0.14, "electron_masses_by_direction_mₑ": {"in the ab plane": 0.13, "along c": 0.18}, "electron_density_of_states_mass_mₑ": 0.13, "effective_density_of_conduction_states_at_300_K_per_cm3": 1.1e+18, "conduction_bottom_at": "Γ", "distance_to_the_next_conduction_band_eV": 0.47, "hole_mass_mₑ": 0.94, "hole_masses_by_direction_mₑ": {"in the ab plane": 0.63, "along c": "over 50"}, "hole_density_of_states_mass_mₑ": 1.3, "effective_density_of_valence_states_at_300_K_per_cm3": 3.6e+19, "valence_top_at": "Γ", "distance_to_the_next_valence_band_eV": 0.0}, "structure": {"cell": {"a": 4.546, "c": 37.244}, "sites": [["Cd", "1a", 0, 0, 0], ["Cd", "1a", 0, 0, 0.1928], ["Cd", "1a", 0, 0, 0.3853], ["Cd", "1a", 0, 0, 0.5902], ["Cd", "1a", 0, 0, 0.795], ["Cd", "1b", "1/3", "2/3", 0.0901], ["Cd", "1b", "1/3", "2/3", 0.2829], ["Cd", "1b", "1/3", "2/3", 0.4877], ["Cd", "1b", "1/3", "2/3", 0.6926], ["Cd", "1b", "1/3", "2/3", 0.8973], ["Te", "1a", 0, 0, 0.1167], ["Te", "1a", 0, 0, 0.3096], ["Te", "1a", 0, 0, 0.5144], ["Te", "1a", 0, 0, 0.7192], ["Te", "1a", 0, 0, 0.9239], ["Te", "1b", "1/3", "2/3", 0.412], ["Te", "1b", "1/3", "2/3", 0.6168], ["Te", "1b", "1/3", "2/3", 0.8216], ["Se", "1b", "1/3", "2/3", 0.019], ["Se", "1b", "1/3", "2/3", 0.2118]], "relaxed_in": "r²SCAN+rVV10", "starting_structure": "a calculated one from the Alexandria database"}, "ground_state": {"method": "r²SCAN+rVV10", "program": "dft", "energy_above_hull_meV_per_atom": 14, "magnetic_order": "none"}, "notes_on_the_results": {"notes": ["Holes, whose edge lies at Γ: 0.63 mₑ in the ab plane and 78 along c, with a harmonic mean of 0.94. Their density-of-states mass, with all bands and valleys, is 1.27 mₑ. Two bands meet at the edge.", "The remaining notes are on the crystal's structure and ground state.", "The ground state's band edges weren't searched for again with spin–orbit coupling, so its gap with that may be too wide."]}, "run_times": {"this_property": ["r²SCAN+rVV10 single point with band energies, 6 runs (20 atoms, 49 k-points): from 21 s (bands at 19 k-points) to 2.2 min (bands at 320 k-points) on 16 vCPUs (AMD EPYC), summing to 7.2 min.", "r²SCAN+rVV10 single point with band energies (20 atoms, 49 k-points, bands at 1 k-point): 41 s on 4 vCPUs (AMD EPYC).", "BoltzTraP2, band interpolation and Boltzmann transport (20 atoms, 12 bands, 149 irreducible k-points): 8 s on 4 vCPUs (AMD EPYC).", "Together these used 2.0 vCPU-hours."]}}